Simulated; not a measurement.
{"formula": "CmSiBO5", "space_group": "P3_1", "property": "band gap", "method": {"name": "HSE06, without phonons or spin–orbit coupling, but for the values that name the coupling", "program": "dft", "known_error": "We have no test on such magnets, and in our tests on four magnetic dioxides of actinides HSE06 missed the measured gap by 0.3 eV on average."}, "notes": ["The least direct gap is taken within one spin.", "That is with the moments along c, and is only an estimate, since a magnet's band edges may be other states in the two methods.", "The remaining notes are on the crystal's structure and ground state.", "Nearly all the compounds of Cm from which the hull is built are copies of like elements' compounds, so a missing competing phase is likelier than usual.", "r²SCAN can choose the wrong magnetic order, or give one to a crystal that really has none."], "caution": "The crystal's structure or ground state is in some doubt; see the notes after the results.", "values": {"band_gap_eV": 6.56, "gap_type": "between opposite spins", "valence_top_at": "M", "conduction_bottom_at": "Γ", "least_direct_gap_eV": 6.63, "least_direct_gap_at": "Γ", "band_gap_with_spin_orbit_eV": 5.96}, "structure": {"cell": {"a": 6.807, "c": 6.616}, "sites": [["Cm", "3a", 0.0012, 0.4172, 0], ["Si", "3a", 0.0011, 0.4195, 0.4972], ["B", "3a", 0.1163, 0.1002, 0.3617], ["O", "3a", 0.0682, 0.0128, 0.5648], ["O", "3a", 0.139, 0.3321, 0.3482], ["O", "3a", 0.1476, 0.605, 0.6655], ["O", "3a", 0.3523, 0.1573, 0.3062], ["O", "3a", 0.5227, 0.3877, 0.6667]], "relaxed_in": "r²SCAN", "starting_structure": "a guess, made by putting other elements into another crystal's structure, with its cell estimated from like compounds, by learned potentials and a fit to DFT's volumes"}, "ground_state": {"method": "r²SCAN", "program": "dft", "energy_above_hull_meV_per_atom": 0, "band_gap_eV": 4.36, "band_gap_with_spin_orbit_eV": 3.76, "magnetic_order": "ferrimagnetic", "kind_of_order_is_decided_in_this_method": false}, "notes_on_the_results": {"notes": ["The valence top is in the majority spin, and the conduction bottom in the other.", "The gap with spin–orbit coupling is HSE06's, less the 0.60 eV that the coupling takes from the gap in r²SCAN on this structure.", "The remaining notes are on the crystal's structure and ground state.", "The magnetic order is undecided, since the lowest states are too close to rank with confidence."]}, "run_times": {"this_property": ["HSE06 single point with band energies (24 atoms, 3×3×3 k-mesh, bands at 7 k-points, spin-polarised): 6.1 min on 16 vCPUs (Intel Xeon)."]}}